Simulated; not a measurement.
{"formula": "Pd6AgZn2", "space_group": "Fmmm", "property": "Bader charges", "method": {"name": "r²SCAN, with Bader's analysis of the density", "program": "our DFT code", "known_error": "In our tests on over 100 crystals, our DFT code's and VASP's mean charges of an element differed by 0.01 e in the median, and by about 0.3 e at most, in perchlorates, where our DFT code's match a calculation with all the electrons."}, "notes": ["A Bader charge is not an oxidation state: in a salt it's usually smaller, and in an alloy it also counts how the atoms share the space.", "Our own script averages the atoms' charges, and gives any maximum of the density on a bond between two like atoms of a non-metal or metalloid to those atoms.", "Electrons between the atoms, as in an electride, count as an atom's unless the density has a maximum there."], "structure": {"cell": {"a": 4.102, "b": 10.537, "c": 12.304}, "sites": [["Pd", "8h", 0, 0.3336, 0], ["Pd", "16m", 0, 0.1575, 0.1719], ["Ag", "4a", 0, 0, 0], ["Zn", "8i", 0, 0, 0.3383]], "relaxed_in": "r²SCAN", "starting_structure": "a calculated one from the Alexandria database"}, "values": {"mean_charges_e": {"Pd": -0.19, "Ag": 0.06, "Zn": 0.54}, "mean_basin_volumes_Å3": {"Pd": 16.0, "Ag": 14.7, "Zn": 11.1}}, "ground_state": {"method": "r²SCAN", "program": "our DFT code", "energy_above_hull_meV_per_atom": 39, "magnetic_order": "none"}, "run_times": {"this_property": ["Our DFT code, r²SCAN single point with Bader charges (9 atoms, 648 k-points): 37 s on 4 vCPUs (AMD EPYC)."]}}